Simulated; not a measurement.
{"formula": "BaMg2Ag2In2", "space_group": "R-3m", "property": "Bader charges", "method": {"name": "r²SCAN, with Bader's analysis of the density", "program": "our DFT code", "known_error": "In our tests on over 100 crystals, our DFT code's and VASP's mean charges of an element differed by 0.01 e in the median, and by about 0.3 e at most, in perchlorates, where our DFT code's match a calculation with all the electrons."}, "notes": ["A Bader charge is not an oxidation state: in a salt it's usually smaller, and in an alloy it also counts how the atoms share the space.", "Our own script averages the atoms' charges, and gives any maximum of the density on a bond between two like atoms of a non-metal or metalloid to those atoms.", "Electrons between the atoms, as in an electride, count as an atom's unless the density has a maximum there."], "structure": {"cell": {"a": 4.722, "c": 28.4}, "sites": [["Ba", "3a", 0, 0, 0], ["Mg", "6c", 0, 0, 0.1407], ["Ag", "6c", 0, 0, 0.448], ["In", "6c", 0, 0, 0.2496]], "relaxed_in": "r²SCAN", "starting_structure": "a calculated one from the Alexandria database"}, "values": {"mean_charges_e": {"Ba": 1.25, "Mg": 1.47, "Ag": -1.17, "In": -0.92}, "mean_basin_volumes_Å3": {"Ba": 32.1, "Mg": 7.5, "Ag": 30.3, "In": 37.5}}, "ground_state": {"method": "r²SCAN", "program": "our DFT code", "energy_above_hull_meV_per_atom": 94, "magnetic_order": "none"}, "run_times": {"this_property": ["Our DFT code, r²SCAN single point with Bader charges (7 atoms, 578 k-points): 28 s on 4 vCPUs (Intel Xeon)."]}}